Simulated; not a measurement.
{"material": "amorphous Be₀.₅Hf₀.₅O₁.₂₉N₀.₁₄ on 4H-SiC", "family": "amorphous insulators on GaN and silicon carbide", "design": {"channel": "4H-SiC", "host": "Be", "guest": "Hf", "share": 0.5, "nitrogen": 0.1}, "what": "one cell of amorphous Be₀.₅Hf₀.₅O₁.₂₉N₀.₁₄", "formula": "Be24Hf24N6O63", "method": "Quenched from the melt with the learned potential PET-MAD, which also gave the vibrations, and relaxed with its cell in r²SCAN (our DFT code). The gap with vibrations is from one snapshot, so its difference from the gap at rest is noisy. A gap is at Γ. It passes over one filled level for every 20 anions, and up to as many empty ones that are spread over fewer than ten atoms. The optical permittivity is from r²SCAN in VASP.", "check_against_measurements": {"summary": "Barriers for holes were compared with 18 photoemission values from three groups, mostly of simple oxides on GaN. A change of insulator within one group's values was 0.63 eV off, against 1.03 eV for predicting no change, but among the metal oxides alone it was hardly better than predicting no change. Barriers for electrons failed the same check (1.6 eV off, no better than no change), and oxynitrides, the interface's own dipole and the other properties are unchecked.", "properties": {"barrier for holes": {"bar": "missed, with an error in a change of 0.63 eV, where 0.5 was allowed and predicting no change gives 1.03", "least_change_taken_as_resolved": "0.65 eV"}}, "failed": {"barrier for electrons": "an error in a change of 1.63 eV, against a bar of 0.50 and 1.60 for predicting no change"}}, "known_limit": "Against 12 measured cases on GaN and SiC, ten of this method's conduction edges were within about 0.8 eV, as often high as low. MgO's was about 3 eV too low, and that of an oxide of Al and Ti 1.5 eV too high. So a change in the barrier for electrons between insulators was no better than predicting none.", "caveats": ["By our own rule, a cell is partly crystallised if its cations' strongest Bragg peak is over half a perfect crystal's. Glassy ones have 0.15 to 0.4 of it, and some lie between.", "The hybrid's gaps of these glasses can miss those of real films by about 2 eV either way. Silica's is 9.9 eV against a measured 8.9 (Afanas'ev and Stesmans, 2000), and MgO's barriers on GaN are 2.3 eV for holes and 0.1 for electrons, against a measured 1.2 and 2.8 (Supardan and colleagues, 2019)."], "quench_ps": 14.4, "partly_crystallised": false, "density_g_cm3": 7.067, "optical_permittivity_zz": 3.936, "gap_ev": {"r2scan": 4.121, "hse06": 5.068, "dielectric_dependent_pbe0": 5.858, "dielectric_dependent_pbe0_with_vibrations": 5.228}, "cations": {"Be": {"anions_around": 3.542, "median_bond_angstrom": 1.612}, "Hf": {"anions_around": 6.333, "median_bond_angstrom": 2.123}}, "largest_force_left_ev_angstrom": 0.018, "structure_from_learned_potential": {"lattice_angstrom": [[10.967, 0.0, 0.0], [0.0, 10.967, 0.0], [0.0, 0.0, 10.967]], "sites_fractional": [["Be", 0.3023, 0.8739, 0.6179], ["O", 0.0892, 0.0518, 0.1056], ["Be", 0.5731, 0.6781, 0.8613], ["O", 0.8521, 0.1031, 0.9911], ["O", 0.455, 0.2859, 0.7341], ["O", 0.919, 0.6379, 0.9584], ["O", 0.5218, 0.3615, 0.4922], ["Be", 0.9337, 0.0291, 0.3791], ["O", 0.0328, 0.073, 0.7012], ["Be", 0.3636, 0.0593, 0.9887], ["O", 0.4115, 0.8066, 0.563], ["Hf", 0.3877, 0.4956, 0.4006], ["O", 0.3336, 0.9208, 0.036], ["N", 0.8928, 0.9032, 0.8119], ["Hf", 0.8278, 0.799, 0.9631], ["O", 0.6218, 0.4703, 0.7167], ["O", 0.8768, 0.3819, 0.0137], ["O", 0.6888, 0.4812, 0.1229], ["O", 0.1779, 0.6346, 0.911], ["O", 0.5217, 0.5903, 0.3096], ["O", 0.1284, 0.8745, 0.93], ["O", 0.1959, 0.4255, 0.7816], ["O", 0.3027, 0.3949, 0.5491], ["O", 0.2698, 0.1305, 0.8893], ["O", 0.0201, 0.2358, 0.9015], ["Be", 0.2313, 0.6961, 0.33], ["Hf", 0.8758, 0.2706, 0.3616], ["O", 0.0392, 0.7427, 0.7072], ["Be", 0.4148, 0.2999, 0.5907], ["Be", 0.8542, 0.4084, 0.6631], ["Hf", 0.3921, 0.103, 0.7363], ["Hf", 0.5335, 0.3857, 0.8661], ["Hf", 0.3948, 0.2944, 0.1568], ["O", 0.8417, 0.6638, 0.2871], ["O", 0.8593, 0.3082, 0.7616], ["O", 0.8407, 0.5533, 0.6782], ["Hf", 0.6632, 0.8789, 0.25], ["Hf", 0.5521, 0.6189, 0.1239], ["O", 0.8873, 0.379, 0.5235], ["O", 0.4822, 0.7854, 0.8466], ["O", 0.0503, 0.5788, 0.1231], ["Be", 0.1888, 0.9279, 0.3999], ["Be", 0.0223, 0.158, 0.5916], ["O", 0.3859, 0.1146, 0.1249], ["Hf", 0.8621, 0.5555, 0.4401], ["O", 0.2685, 0.651, 0.6878], ["N", 0.1463, 0.3207, 0.1008], ["O", 0.3811, 0.3358, 0.9669], ["Hf", 0.2349, 0.2237, 0.446], ["O", 0.2548, 0.5673, 0.255], ["Be", 0.6704, 0.1832, 0.2461], ["O", 0.6824, 0.9138, 0.9747], ["O", 0.2665, 0.8379, 0.3055], ["Be", 0.5865, 0.4801, 0.5701], ["Be", 0.9167, 0.3391, 0.8852], ["Hf", 0.554, 0.9034, 0.5164], ["Hf", 0.109, 0.4426, 0.2352], ["Be", 0.1867, 0.4018, 0.6372], ["Be", 0.5932, 0.6385, 0.4244], ["N", 0.3473, 0.1584, 0.5663], ["O", 0.0888, 0.6923, 0.3606], ["Hf", 0.1193, 0.6803, 0.55], ["Be", 0.1008, 0.0589, 0.2514], ["Be", 0.7182, 0.5691, 0.7485], ["O", 0.0536, 0.9479, 0.3487], ["O", 0.9376, 0.1275, 0.4858], ["O", 0.0834, 0.502, 0.5659], ["O", 0.6532, 0.0543, 0.1751], ["O", 0.3677, 0.6746, 0.0575], ["O", 0.7058, 0.2113, 0.3911], ["O", 0.7097, 0.861, 0.6216], ["N", 0.9145, 0.4441, 0.2797], ["O", 0.285, 0.6409, 0.4595], ["O", 0.1797, 0.8748, 0.5439], ["O", 0.6915, 0.5393, 0.4746], ["O", 0.6372, 0.775, 0.4028], ["Hf", 0.9692, 0.2086, 0.0907], ["Hf", 0.3089, 0.7833, 0.9222], ["O", 0.5456, 0.2678, 0.2543], ["Hf", 0.8552, 0.5571, 0.1285], ["Hf", 0.849, 0.7545, 0.6829], ["Hf", 0.8826, 0.1057, 0.811], ["O", 0.7064, 0.0857, 0.8049], ["O", 0.9613, 0.8438, 0.1032], ["Hf", 0.96, 0.8015, 0.2835], ["Hf", 0.0912, 0.9086, 0.7563], ["O", 0.4888, 0.5863, 0.5411], ["O", 0.2291, 0.071, 0.3335], ["O", 0.311, 0.3369, 0.3161], ["O", 0.1068, 0.2721, 0.596], ["O", 0.5443, 0.5603, 0.9335], ["O", 0.4932, 0.063, 0.9122], ["O", 0.6422, 0.2882, 0.9776], ["O", 0.5198, 0.9748, 0.3482], ["O", 0.2824, 0.9215, 0.7504], ["Be", 0.5858, 0.2846, 0.3923], ["Be", 0.0373, 0.3752, 0.5174], ["O", 0.5112, 0.8121, 0.1741], ["O", 0.4282, 0.4745, 0.1436], ["Hf", 0.2034, 0.2952, 0.9193], ["N", 0.5208, 0.9982, 0.6675], ["Be", 0.2114, 0.5691, 0.7909], ["O", 0.9754, 0.1439, 0.2676], ["Be", 0.0668, 0.9287, 0.0453], ["Be", 0.7373, 0.351, 0.0768], ["Hf", 0.6551, 0.0971, 0.9948], ["Be", 0.0592, 0.6241, 0.9887], ["N", 0.7121, 0.7085, 0.814], ["O", 0.8317, 0.931, 0.3272], ["O", 0.9213, 0.7181, 0.5102], ["O", 0.7869, 0.2503, 0.1763], ["Be", 0.3744, 0.6669, 0.5806], ["Hf", 0.6241, 0.9104, 0.7886], ["O", 0.0808, 0.3317, 0.386], ["Hf", 0.3844, 0.9446, 0.2165], ["Be", 0.3253, 0.569, 0.1333], ["O", 0.7229, 0.7188, 0.1082]]}, "structure_after_r2scan": {"lattice_angstrom": [[11.218, 0.043, 0.215], [0.043, 10.735, 0.162], [0.215, 0.162, 10.918]], "sites_fractional": [["Be", 0.2979, 0.8753, 0.6137], ["O", 0.0875, 0.0571, 0.1027], ["Be", 0.5742, 0.6767, 0.8576], ["O", 0.8478, 0.108, 0.9897], ["O", 0.4473, 0.2877, 0.7341], ["O", 0.9226, 0.6384, 0.9579], ["O", 0.5207, 0.3552, 0.4944], ["Be", 0.9354, 0.0187, 0.3791], ["O", 0.0375, 0.0732, 0.7065], ["Be", 0.3683, 0.0611, 0.9917], ["O", 0.408, 0.8108, 0.5583], ["Hf", 0.3883, 0.4904, 0.396], ["O", 0.3338, 0.92, 0.0367], ["N", 0.8917, 0.905, 0.8037], ["Hf", 0.8294, 0.8025, 0.9589], ["O", 0.6167, 0.4705, 0.7152], ["O", 0.865, 0.3854, 0.0099], ["O", 0.6864, 0.4804, 0.1312], ["O", 0.1794, 0.6356, 0.9169], ["O", 0.5219, 0.594, 0.3098], ["O", 0.1255, 0.8757, 0.9294], ["O", 0.197, 0.4248, 0.7835], ["O", 0.3018, 0.3924, 0.5467], ["O", 0.2745, 0.1332, 0.9001], ["O", 0.0213, 0.2418, 0.9013], ["Be", 0.2321, 0.6902, 0.3278], ["Hf", 0.876, 0.2674, 0.3683], ["O", 0.0316, 0.7375, 0.7043], ["Be", 0.4114, 0.2977, 0.5899], ["Be", 0.8588, 0.4099, 0.6603], ["Hf", 0.387, 0.101, 0.7375], ["Hf", 0.5258, 0.3826, 0.8672], ["Hf", 0.4284, 0.2897, 0.1595], ["O", 0.8321, 0.6729, 0.2873], ["O", 0.8615, 0.3126, 0.7639], ["O", 0.8328, 0.554, 0.664], ["Hf", 0.6774, 0.868, 0.2526], ["Hf", 0.5533, 0.6215, 0.1226], ["O", 0.8955, 0.3782, 0.5234], ["O", 0.4836, 0.7848, 0.8445], ["O", 0.0392, 0.6216, 0.1388], ["Be", 0.1852, 0.9263, 0.3942], ["Be", 0.0256, 0.1515, 0.5896], ["O", 0.3969, 0.1108, 0.1278], ["Hf", 0.8509, 0.559, 0.4421], ["O", 0.2636, 0.6536, 0.6849], ["N", 0.1198, 0.3398, 0.0979], ["O", 0.3755, 0.3441, 0.9737], ["Hf", 0.2377, 0.2206, 0.4442], ["O", 0.256, 0.5621, 0.2514], ["Be", 0.6835, 0.1744, 0.2523], ["O", 0.6804, 0.91, 0.9707], ["O", 0.267, 0.8339, 0.3031], ["Be", 0.5797, 0.4748, 0.5707], ["Be", 0.9188, 0.3442, 0.8849], ["Hf", 0.5512, 0.9092, 0.5153], ["Hf", 0.0964, 0.4603, 0.2339], ["Be", 0.1864, 0.3997, 0.6391], ["Be", 0.5859, 0.6346, 0.4276], ["N", 0.3466, 0.1536, 0.566], ["O", 0.0915, 0.681, 0.3603], ["Hf", 0.1173, 0.677, 0.549], ["Be", 0.0994, 0.0604, 0.2488], ["Be", 0.7141, 0.5677, 0.7411], ["O", 0.0534, 0.938, 0.3406], ["O", 0.9412, 0.117, 0.4898], ["O", 0.0865, 0.4971, 0.5788], ["O", 0.6674, 0.048, 0.1771], ["O", 0.3723, 0.6749, 0.0563], ["O", 0.7121, 0.2014, 0.4025], ["O", 0.7093, 0.8693, 0.6162], ["N", 0.9095, 0.4485, 0.2825], ["O", 0.2848, 0.6381, 0.4563], ["O", 0.1776, 0.8764, 0.5431], ["O", 0.684, 0.5314, 0.4726], ["O", 0.6347, 0.7723, 0.4099], ["Hf", 0.9643, 0.2135, 0.0917], ["Hf", 0.3107, 0.7869, 0.9212], ["O", 0.5647, 0.2606, 0.2626], ["Hf", 0.8473, 0.5572, 0.1275], ["Hf", 0.8454, 0.761, 0.6758], ["Hf", 0.882, 0.1111, 0.8104], ["O", 0.7086, 0.0933, 0.8049], ["O", 0.9491, 0.857, 0.0933], ["Hf", 0.9684, 0.79, 0.2713], ["Hf", 0.0896, 0.9024, 0.7538], ["O", 0.4827, 0.5831, 0.5391], ["O", 0.2196, 0.0701, 0.3352], ["O", 0.3329, 0.3217, 0.3139], ["O", 0.1074, 0.2667, 0.5913], ["O", 0.5478, 0.5562, 0.9343], ["O", 0.496, 0.0644, 0.912], ["O", 0.6239, 0.2891, 0.9976], ["O", 0.5192, 0.9739, 0.3448], ["O", 0.2804, 0.9199, 0.7484], ["Be", 0.5923, 0.2754, 0.4014], ["Be", 0.0432, 0.3768, 0.516], ["O", 0.5231, 0.8121, 0.1705], ["O", 0.4361, 0.4746, 0.151], ["Hf", 0.2011, 0.299, 0.9281], ["N", 0.5222, 0.0032, 0.6685], ["Be", 0.2096, 0.571, 0.7933], ["O", 0.9785, 0.147, 0.2711], ["Be", 0.0604, 0.9368, 0.0398], ["Be", 0.7321, 0.3498, 0.0821], ["Hf", 0.6537, 0.0927, 0.9948], ["Be", 0.058, 0.6398, 0.994], ["N", 0.7124, 0.7061, 0.8099], ["O", 0.8365, 0.9256, 0.3263], ["O", 0.923, 0.7191, 0.5041], ["O", 0.7918, 0.251, 0.1833], ["Be", 0.3694, 0.6672, 0.5745], ["Hf", 0.6242, 0.9147, 0.7856], ["O", 0.0929, 0.3454, 0.3835], ["Hf", 0.3936, 0.9348, 0.2158], ["Be", 0.3316, 0.564, 0.1316], ["O", 0.725, 0.7163, 0.106]]}, "run_times": ["r²SCAN and HSE06 on the channel's crystal in our DFT code (8 atoms): 8 s on 16 vCPUs (Intel Xeon).", "melt, quench and vibrations of the glass with PET-MAD, 6 runs (117 atoms): 2,008 to 2,180 s each on 4 vCPUs (AMD EPYC, Intel Xeon).", "r²SCAN relaxation of the glass in our DFT code, 6 runs (117 atoms): 238 to 533 s each on 16 vCPUs (Intel Xeon).", "levels of the glass in our DFT code, once with HSE06 and twice with dielectric-dependent PBE0, 6 runs (117 atoms): 568 to 757 s each on 16 vCPUs (Intel Xeon).", "melt and quench of the insulator on the channel with PET-MAD, 10 runs (291 atoms): 993 to 1,577 s each on 16 vCPUs (AMD EPYC).", "r²SCAN relaxation of the stack in our DFT code, 10 runs (387 atoms): 249 to 673 s each on 16 vCPUs (Intel Xeon)."]}